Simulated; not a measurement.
{"formula": "Mg3GaN", "space_group": "Pm-3m", "property": "plasma frequency and Fermi velocity", "method": {"name": "r²SCAN", "program": "The DFT code and BoltzTraP2 26.3.1", "known_error": "In our tests on 28 metals, its plasma frequencies missed the measured ones by 13% in the median and were mostly too high, most of all in the magnets Fe and FeSn, at 1.7 and 2.6 times the measured."}, "notes": ["BoltzTraP2 interpolated the bands from 110 irreducible k-points. The sums over the Fermi surface are at 300 K, without spin–orbit coupling. The plasma frequency is Drude's, unscreened. All electrons are taken to have one mean free path λ, which isn't calculated. Correlations that make electrons heavier are left out."], "values": {"plasma_frequency_eV": 5.02, "rms_fermi_velocity_1e5_m_per_s": 7.43, "resistivity_times_mean_free_path_1e-16_ohm_m2": 15.1}, "structure": {"cell": {"a": 4.259}, "sites": [["Mg", "3c", 0, 0.5, 0.5], ["Ga", "1a", 0, 0, 0], ["N", "1b", 0.5, 0.5, 0.5]], "relaxed_in": "r²SCAN", "starting_structure": "a calculated one from the Open Quantum Materials Database"}, "ground_state": {"method": "r²SCAN", "program": "dft", "energy_above_hull_meV_per_atom": 91, "magnetic_order": "none"}, "notes_on_the_results": {"notes": ["On their own k-mesh, these sums have 0.27 states per eV and atom at the Fermi level."]}, "run_times": {"this_property": ["r²SCAN single point with band energies, 3 runs (5 atoms, 9×9×9 k-mesh): from 7 s (bands at 110 k-points) to 13 s (bands at 320 k-points) on 4 vCPUs (AMD EPYC), summing to 28 s.", "BoltzTraP2, band interpolation and Boltzmann transport, 2 runs (5 atoms, 3 bands): 12 s (56 irreducible k-points) and 13 s (110 irreducible k-points) on 4 vCPUs (AMD EPYC).", "Together these used 3.5 vCPU-minutes."]}}